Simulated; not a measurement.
{"formula": "FeSO4", "space_group": "Pnma", "property": "relaxed structure and formation energy", "method": {"name": "r²SCAN+U (U = 2.5 eV on Fe)", "program": "dft", "known_error": "On oxides and halides with a U in our tests, it missed measured formation enthalpies by 0.03 eV per atom and volumes by 1% on average. Its competing phases and elements may have used any of our builds. Put on one zero, their energies agreed within 0.13 meV per atom in nine of ten, but about one magnetic run in fifty ended in another state."}, "notes": ["A learned potential took the relaxation's first steps, and DFT finished it. No distortion of lower symmetry was looked for, except any that an order of spins or orbitals brings, so the crystal may be unstable against one.", "The hull is built from a list of measured and predicted phases of these elements, in the same method. Most of those were relaxed by a learned potential and then loosely by DFT, which in a few left the potential's cell as it was.", "The energies of the metals with a U, and of O₂, F₂ and Cl₂, each have a shift that is fitted to measured formation enthalpies.", "A label such as O1 counts that element's sites, in the structure's order.", "The formation energy is relative to Fe's fitted energy, orthorhombic S₈ and O₂'s fitted energy.", "In our tests on oxides, the gap in r²SCAN with a U missed measured ones by 0.5 eV on average, and was about as often too wide as too narrow.", "r²SCAN+U can choose the wrong magnetic order, or give one to a crystal that really has none."], "caution": "Some of these results are doubtful; see the notes after them.", "structure": {"cell": {"a": 8.752, "b": 6.8, "c": 4.808}, "sites": [["Fe", "4a", 0, 0, 0], ["S", "4c", 0.1777, 0.25, 0.4769], ["O", "4c", 0.1217, 0.25, 0.7682], ["O", "4c", 0.3488, 0.25, 0.4685], ["O", "8d", 0.1255, 0.0701, 0.3377]], "relaxed_in": "r²SCAN+U (U = 2.5 eV on Fe)", "before_relaxation": {"source": "a measured one from the Crystallography Open Database", "space_group": "Pnma", "cell": {"a": 8.704, "b": 6.801, "c": 4.787}, "sites": [["Fe", "4a", 0, 0, 0], ["S", "4c", 0.1782, 0.25, 0.4766], ["O", "4c", 0.1222, 0.25, 0.7681], ["O", "4c", 0.3496, 0.25, 0.4686], ["O", "8d", 0.1259, 0.0708, 0.3377]]}}, "values": {"formation_energy_eV_per_atom": -1.641, "energy_above_hull_meV_per_atom": 0, "band_gap_eV": 3.53, "gap_is_direct": true, "least_direct_gap_eV": 3.53, "density_g_per_cm3": 3.53, "volume_Å3_per_atom": 11.92, "magnetic_order": "antiferromagnetic", "kind_of_order_is_decided_in_this_method": true, "net_moment_μB_per_formula_unit": 0.0, "dimensions_of_bonding": 3, "is_polar": false, "nearest_neighbours_Å": {"S–O": 1.47, "Fe–O": 2.02}, "neighbours": {"Fe": "6 O (2 at 2.02, 2 at 2.16 and 2 at 2.29 Å) [FeO₆ octahedron, uneven bonds, angles 75 to 105°]", "S": "4 O (2 at 1.47, 1 at 1.48 and 1 at 1.50 Å)", "O1": "1 S at 1.48 Å and 2 Fe at 2.29 Å", "O2": "1 S at 1.50 Å and 2 Fe at 2.16 Å", "O3": "1 S at 1.47 Å and 1 Fe at 2.02 Å (S–O–Fe 137°)"}, "shortest_distances_of_other_pairs_Å": {"Fe–Fe": 3.4}, "lowest_mixture_of_other_formulas": [{"formula": "Fe2(SO4)3", "space_group": "R-3", "share_of_atoms": 0.787, "formation_energy_eV_per_atom": -1.604, "structure_is_from": "the Materials Project"}, {"formula": "Fe2O3", "space_group": "R-3c", "share_of_atoms": 0.185, "formation_energy_eV_per_atom": -1.703, "structure_is_from": "the Materials Project"}, {"formula": "S", "share_of_atoms": 0.028}], "energy_above_that_mixture_meV_per_atom": -63}, "measured": ["Measured at an unlisted temperature: a = 8.704 Å, b = 6.801 Å and c = 4.787 Å (Weil, Acta Crystallographica E, 2007; COD 2216658). The relaxed volume is 1.0% larger. In the measured cell, the relaxed fractional coordinates put every atom within 0.01 Å of its measured place.", "Measured on FeSO4 (phase not stated): density 3.7 g/cm³.", "Measured on FeSO4 (phase not stated): density 3.65 g/cm³.", "Measured on FeSO4 (phase not stated): formation enthalpy -928.4 kJ/mol (298 K).", "Measured on FeSO4 (phase not stated): formation enthalpy -928 kJ/mol (298 K).", "Measured: volume 11.81 Å³/atom (293 K, diffraction)."], "notes_on_the_results": {"notes": ["Through its 6 O, Fe shares edges with 2 Fe, and corners with 6 S. Through its 4 O, S shares corners with 6 Fe.", "Another structure of this formula, one from the Materials Project in space group Cmcm, lies 1 meV per atom below the crystal, which counts as a tie, and its volume is about 2% smaller.", "The relaxed crystal is itself among the listed phases, one from the Materials Project, and the Materials Project or the COD lists a sample in its space group.", "Occupations of the d shells' natural orbitals, out of 1 for each spin, with U = 2.5 eV on Fe: Fe, majority 1.00 × 3, 0.99 × 2 and minority 0.99, 0.11, 0.06, 0.03 × 2.", "The electrons with a U may settle in several states, and this is the lowest that a search found in this cell.", "The band gap is direct, at Γ."]}, "run_times": {"relaxation_and_ground_state": ["r²SCAN+U single point, 11 runs (24 atoms): from 9 s (36 k-points, light settings) to 23 s (36 k-points, spin-polarised) on 4 vCPUs (AMD EPYC), summing to 3.1 min.", "r²SCAN+U single point, 14 runs (spin-polarised): from 8 s (24 atoms, 36 k-points, light settings) to 32 s (24 atoms, 144 k-points) on 16 vCPUs (AMD EPYC), summing to 3.9 min.", "r²SCAN+U search for the lowest filling of the orbitals, 2 runs (24 atoms, 12 k-points, spin-polarised, light settings): 17 to 67 s each on 4 vCPUs (AMD EPYC).", "r²SCAN+U relaxation (24 atoms, 36 k-points, spin-polarised, 6 steps): 15 s on 16 vCPUs (AMD EPYC).", "r²SCAN+U single point with band energies, 2 runs (24 atoms, 144 k-points, spin-polarised): 19 s (bands at 6 k-points) and 32 s (bands at 96 k-points) on 16 vCPUs (AMD EPYC).", "Together these used 98 vCPU-minutes."]}}